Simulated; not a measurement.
{"formula": "AlPaTiO6", "space_group": "P-31c", "property": "refractive index and optical absorption", "method": {"name": "r²SCAN by independent particles, moved to HSE06's gap, without excitons, local fields, phonons or spin–orbit coupling", "program": "dft", "known_error": "In our tests on 54 crystals with direct gaps over 1.2 eV, it missed the refractive index measured below the gap by 3% on average, while Abbe numbers were about a quarter too high, and absorption near the edge was often only half the measured."}, "notes": ["If p, d or f levels of Pa form a band edge, spin–orbit coupling mixes them, which can brighten a weak or forbidden transition, though not one that parity forbids, and can shrink the spread between polarisations. r²SCAN misplaces the f levels of Pa, so the transitions from or to them are unreliable.", "The onsets share the error of HSE06's gap. In our three tests on gaps that end in an empty f level, HSE06 without spin–orbit coupling lay 0 to 1.1 eV above the measured optical gap.", "The remaining notes are on the crystal's structure and ground state.", "Few compounds of Pa have been made, so a missing competing phase is likelier than usual.", "Where empty 5f levels set the gap, that in r²SCAN can be far narrower than a hybrid functional's, and we haven't tested it against measurement.", "With spin–orbit coupling a gap in r²SCAN is usually too narrow, so it needn't be nearer the real one than the gap without."], "values": {"refractive_index_at_long_wavelengths": 2.14, "electronic_permittivity": 4.58, "refractive_index_at_589_nm": 2.2, "birefringence_at_long_wavelengths": 0.001, "birefringence_at_589_nm": 0.002, "abbe_number": 27, "onset_of_direct_absorption_at_1_per_μm_eV": 4.63, "onset_above_band_gap_eV": 0.14, "onset_of_direct_absorption_at_10_per_μm_eV": 4.97, "direct_absorption_at_589_nm_per_μm": 0, "efficiency_of_an_ideal_solar_cell_0.5_μm_thick_by_direct_absorption_percent": 0.0}, "structure": {"cell": {"a": 4.975, "c": 9.522}, "sites": [["Al", "2c", "1/3", "2/3", 0.25], ["Pa", "2b", 0, 0, 0], ["Ti", "2d", "2/3", "1/3", 0.25], ["O", "12i", 0.0078, 0.358, 0.1386]], "relaxed_in": "r²SCAN", "starting_structure": "a calculated one from the Alexandria database"}, "ground_state": {"method": "r²SCAN", "program": "dft", "energy_above_hull_meV_per_atom": 14, "magnetic_order": "none"}, "notes_on_the_results": {"notes": ["Every transition is moved up by 1.30 eV, which makes the least direct gap 4.55 eV, as in HSE06. The band gap in HSE06 is 4.49 eV, and without phonons nothing is absorbed between the two.", "The transition across r²SCAN's least direct gap, at M, is forbidden or nearly so: its Kane energy 2|p|²/m is under 0.01 eV. The first transition at that point whose mean Kane energy is 1 eV or more lies 2.20 eV higher.", "Some polarisation reaches 1 per μm at 4.61 eV, and at 4.72 eV all of them do, a spread of 0.10 eV. By axis, it is first reached at 4.61 eV across c and 4.72 eV along c.", "Up to 12 eV, the mean ε₂, smoothed by 0.1 eV, has peaks of 6.8 at 5.7 eV and 4.5 at 9.4 eV."]}, "run_times": {"this_property": ["HSE06 single point with band energies (18 atoms, 32 k-points, bands at 1 k-point): 16 s on 16 vCPUs (AMD EPYC).", "r²SCAN single point with independent-particle optics (18 atoms, 108 k-points, 146 bands, k·p interpolation between the k-points): 46 s on 4 vCPUs (AMD EPYC).", "r²SCAN single point with independent-particle optics (18 atoms, 108 k-points, 1 k-point for the optics, 61 empty bands): 14 s on 4 vCPUs (AMD EPYC).", "Together these used 8.3 vCPU-minutes."]}}